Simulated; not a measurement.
{"formula": "C6H5ClN6", "space_group": "Pc", "property": "electric field gradients and quadrupole couplings", "method": {"name": "r²SCAN+rVV10", "program": "dft", "known_error": "In our tests on 74 crystals, 83 quadrupole couplings of various elements lay typically 10% from the measured ones, and within 25% four times in five, though small ones can be far off."}, "notes": ["The gradients are for atoms at rest. Vzz is the tensor's principal value of largest size. A coupling is the size of eQVzz/h, for the isotope's tabulated quadrupole moment Q (Stone, IAEA, INDC(NDS)-0833, 2021). A site's number counts its element's sites in the structure's order.", "Our tests had no ²H, and no ¹⁴N in a molecule. Where water or a CH₃, NH₃ or NH₄ group turns, a measured coupling is an average, and can be far smaller.", "The remaining notes are on the crystal's structure and ground state.", "In a crystal of molecules, the gap in r²SCAN+rVV10 was typically 35 to 45% narrower than by G₀W₀ in our tests."], "caution": "Some of these results are doubtful; see the notes after them.", "structure": {"cell": {"a": 3.881, "b": 5.69, "c": 17.493, "beta": 91.25}, "sites": [["C", "2a", 0, 0.0752, 0], ["C", "2a", 0.1632, 0.1177, 0.1363], ["C", "2a", 0.2316, 0.1559, 0.261], ["C", "2a", 0.483, 0.1429, 0.7019], ["C", "2a", 0.7186, 0.4109, 0.9924], ["C", "2a", 0.8119, 0.2106, 0.9496], ["H", "2a", 0.1244, 0.0928, 0.4951], ["H", "2a", 0.568, 0.4385, 0.4744], ["H", "2a", 0.739, 0.4219, 0.6555], ["H", "2a", 0.7418, 0.1682, 0.8912], ["H", "2a", 0.7769, 0.3891, 0.7547], ["N", "2a", 0.0113, 0.1938, 0.0678], ["N", "2a", 0.0881, 0.2442, 0.1982], ["N", "2a", 0.3581, 0.0707, 0.6332], ["N", "2a", 0.421, 0.0321, 0.7695], ["N", "2a", 0.6823, 0.3307, 0.7041], ["N", "2a", 0.837, 0.4005, 0.0638], ["Cl", "2a", 0.1517, 0.6818, 0.8435]], "relaxed_in": "r²SCAN+rVV10", "starting_structure": "a measured one from the Crystallography Open Database"}, "values": {"sites": {"C1": {"Vzz_1e21_V_per_m2": -2.93, "asymmetry": 0.04}, "C2": {"Vzz_1e21_V_per_m2": 2.22, "asymmetry": 0.82}, "C3": {"Vzz_1e21_V_per_m2": -2.74, "asymmetry": 0.2}, "C4": {"Vzz_1e21_V_per_m2": 2.77, "asymmetry": 0.31}, "C5": {"Vzz_1e21_V_per_m2": 2.22, "asymmetry": 0.79}, "C6": {"Vzz_1e21_V_per_m2": 1.89, "asymmetry": 0.45}, "H1": {"Vzz_1e21_V_per_m2": 2.99, "asymmetry": 0.06, "isotope": "2H", "quadrupole_coupling_size_MHz": 0.207, "highest_NQR_line_MHz": 0.158}, "H2": {"Vzz_1e21_V_per_m2": 2.94, "asymmetry": 0.06, "isotope": "2H", "quadrupole_coupling_size_MHz": 0.203, "highest_NQR_line_MHz": 0.155}, "H3": {"Vzz_1e21_V_per_m2": 2.91, "asymmetry": 0.17, "isotope": "2H", "quadrupole_coupling_size_MHz": 0.201, "highest_NQR_line_MHz": 0.159}, "H4": {"Vzz_1e21_V_per_m2": 2.87, "asymmetry": 0.06, "isotope": "2H", "quadrupole_coupling_size_MHz": 0.199, "highest_NQR_line_MHz": 0.152}, "H5": {"Vzz_1e21_V_per_m2": 3.74, "asymmetry": 0.14, "isotope": "2H", "quadrupole_coupling_size_MHz": 0.258, "highest_NQR_line_MHz": 0.203}, "N1": {"Vzz_1e21_V_per_m2": -6.58, "asymmetry": 0.49, "isotope": "14N", "quadrupole_coupling_size_MHz": 3.25, "highest_NQR_line_MHz": 2.83}, "N2": {"Vzz_1e21_V_per_m2": -7.28, "asymmetry": 0.48, "isotope": "14N", "quadrupole_coupling_size_MHz": 3.6, "highest_NQR_line_MHz": 3.13}, "N3": {"Vzz_1e21_V_per_m2": -7.28, "asymmetry": 0.42, "isotope": "14N", "quadrupole_coupling_size_MHz": 3.6, "highest_NQR_line_MHz": 3.08}, "N4": {"Vzz_1e21_V_per_m2": -7.24, "asymmetry": 0.42, "isotope": "14N", "quadrupole_coupling_size_MHz": 3.58, "highest_NQR_line_MHz": 3.05}, "N5": {"Vzz_1e21_V_per_m2": -6.32, "asymmetry": 0.44, "isotope": "14N", "quadrupole_coupling_size_MHz": 3.13, "highest_NQR_line_MHz": 2.69}, "N6": {"Vzz_1e21_V_per_m2": -8.69, "asymmetry": 0.92, "isotope": "14N", "quadrupole_coupling_size_MHz": 4.3, "highest_NQR_line_MHz": 4.21}, "Cl": {"Vzz_1e21_V_per_m2": 33.4, "asymmetry": 0.18, "Vzz_axis": "towards a neighbouring C", "isotope": "35Cl", "quadrupole_coupling_size_MHz": 66.0, "highest_NQR_line_MHz": 33.2}}}, "ground_state": {"method": "r²SCAN+rVV10", "program": "dft", "energy_above_hull_meV_per_atom": 253, "magnetic_order": "none"}, "notes_on_the_results": {"notes": ["By Löwdin's projections, Cl's p orbital along the axis of Vzz holds 1.28 electrons, and the two across it 1.92 each on average. These counts move charge from anions to cations, so they compare only between sites with like neighbours, and to about 0.03 electron. In our tests such counts followed large changes of a gradient, but not always those of about 10%.", "Where the asymmetry is near 1, Vzz's sign and axis say little.", "The remaining notes are on the crystal's structure and ground state.", "Its volume ends 6% smaller and its cell's a ends 10% shorter than in the measured structure from which it began. The calculation leaves out thermal and zero-point expansion."]}, "run_times": {"this_property": ["r²SCAN+rVV10 single point with electric field gradients (36 atoms, 100 k-points): 17 s on 16 vCPUs (AMD EPYC).", "r²SCAN+rVV10 single point (36 atoms, 100 k-points): 30 s on 16 vCPUs (AMD EPYC).", "Together these used 13 vCPU-minutes."]}}